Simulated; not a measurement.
{"what": "the O 1s and Hf 4f XPS lines at a defect", "defect": "interstitial H", "place": "5.6 Å into the amorphous HfO₂ from interface 2, monolayer WS₂ over amorphous HfO₂", "stack": "amorphous HfO₂ on monolayer WS₂", "series": ["XPS lines: interstitial H in a stack of amorphous HfO₂ on monolayer WS₂, by its depth at interface 2, monolayer WS₂ over amorphous HfO₂"], "model": "The clean cell has 198 atoms and is 12.7 × 11.0 Å in the plane. It repeats 6 Å of monolayer WS₂ and 13 Å of amorphous HfO₂, with no vacuum. The periodic stack alternates unstrained monolayer WS₂ with amorphous HfO₂, whose outermost O atoms are 11 Å apart, across van der Waals gaps. One S atom has a weak bond of 2.9 Å to an exposed Hf. The oxide's faces have 2.9 hydroxyl groups per nm². The oxide was melted and quenched alone, between flat walls, on the learned potential NEP89, and then annealed on the learned potential PET-MAD, while a restraint kept the film from polarising along the normal. This one was chosen from 8 that r²SCAN+rVV10 relaxed, by their energies, gaps, built-in fields and odd coordinations. It was made with Mo, of which W then replaced all. r²SCAN+rVV10 aged it by keeping whichever of 294 local disturbances lowered it without ordering the glass further, and relaxed its atoms and its period. It is one model of many possible local structures.", "method": "XPS binding energies by ΔSCF in VASP 6.6.1, with plane waves to 420 eV and PAW potentials, in the screened hybrid HSE06, the meta-GGA r²SCAN and the GGA PBEsol, each self-consistent. A binding energy is the total energy with one core electron taken from one atom, less the ground state's, with the atoms held. The valence electrons relax about the hole. The hole is spherical and has no spin, and the other core electrons are frozen, so there are no multiplets, spin–orbit splittings, satellites or widths. The structures were relaxed beforehand in our DFT code's HSE06 with D3(BJ). The runs have the one k-point (¼, ¼, ¼). The electron leaves the cell, and the hole's periodic images are removed by this study's own solution of Komsa and Pasquarello's model, with the layers' calculated optical permittivities. That leaves a lone hole at its nearest interface, with the thick layer on each side going on for ever, and with any layer of under 8.5 Å between them as it is. No layer has free carriers. That model has 0.9 Å of vacuum on each side of the monolayer, which best fitted the calculated potential about holes in such stacks. The defect has the lowest form that a search found near its site, from starts that were built by rule or proposed by learned potentials. It's named as it was built, and its bonds show what it became. Only a few of the added and near atoms have a hole. Most near ones were picked for a bond to an added atom or for the largest change of their potential in our DFT code, so they aren't typical. Each charge has the spin that a search for lower electronic states found in our DFT code, and keeps it with the hole. Of the charges that stayed at the defect, those given are up to three that HSE06 has lowest as the Fermi level crosses the gap of monolayer WS₂, with the one at its top, and the neutral one of a bare O vacancy. None under −4 was tried, and those over +4 only for some impurities and added protons. The defect's own images are removed by that model too, with static permittivities, and its cell is lined up with the clean stack at the far atoms. The PAW files are H, Hf_sv_GW, O, S_GW and W_sv_GW. VASP's warning from BRMIX comes once, as a charged cell's run starts from neutral atoms' densities, and is harmless there. Where mixing didn't settle, a run went on by direct minimisation, and any error from FEXCP is that first try's.", "known_errors": "Against measurements, this study's HSE06 values (r²SCAN's at metals) were off on average by 0.32 eV (28.4%) in 55 shifts of atoms at interfaces or defects (with the right sign in 50 of the 51 of 0.3 eV or more), 0.33 eV (12.1%) in 16 shifts between layers (with the right sign in 16 of the 16 of 0.3 eV or more) and 0.42 eV (42% of a typical shift of 1 eV) in 38 lines counted from another element's or from a metal's Fermi level. Our marks are 25% with nine right signs in ten for each of the first two groups, and 0.5 eV for the third. By those, the first misses. Without GeO₂'s values, whose miss led us to change Ge's PAW file, the first group was 0.29 eV (26.6%) off, and the first misses. 49 more measured values have no calculated one. A measured peak's assignment to a bonding is itself often inferred, and some were measured on another shell, as Ga's and Ge's 3d. Of the shifts in the first two groups, O's 12 were 0.50 eV (32.1%) off. As a test of the frozen core, HSE06's shifts between gas molecules were set against all-electron ΔSCF in PySCF: O 1s was, on average over 15 shifts, 0.02 eV (1%) off; Hf 4f was, on average over 3 shifts, 0.29 eV (21%) too large. In r²SCAN, a cell of twice the area moved six shifts in three clean stacks by up to 0.04 eV (4% of a shift of 1 eV), and a 4 × 4 mesh of k-points by up to 0.01. A shift between two layers includes this model's interface dipole. Its error can only be judged from the band offsets, which have the functional's own error too. Over this study's defects the size checks average 0.02, 0.03 and 0.07 eV at charges 0, ±1 and ±2 (about 9, 3 and 6% of the initial-state changes), though far-reaching forms have none. At ±3 and ±4, where few have one, the correction for the defect's images averages 0.4 eV (25%). No higher charge has one, so those are the least sure. ", "conventions": "A shift is positive where the binding energy is higher, and counts from a layer's mean line in the clean stack: O 1s and Hf 4f from that of the amorphous HfO₂. A mean line is that of the layer's regular inner atoms, with their mean initial state and the mean screening of up to three of them. A shift's initial-state part is that of the core's Kohn–Sham level in the ground state, and its final-state part is the rest, which comes from how the hole is screened. Each binding energy is calculated as a difference from the same line in a gas, and put on an absolute scale by the measured O 1s at 539.9 eV in H₂O (as given in Huang, J. Chem. Theory Comput., 20, 7990, 2024). A shift uses no measured value. The valence edge of monolayer WS₂ is the lone sheet's, at the layer's middle in the clean stack, in each functional's own bands, and a crystal's includes spin–orbit coupling. Its distance from this cell's last filled level is our DFT code's, with r²SCAN's for PBEsol. A measurement from the Fermi level is higher by that level's height over the edge. An IAO charge is an atom's charge in our DFT code's intrinsic atomic orbitals, in HSE06, without the hole. Atoms keep their numbers in the clean stack. A depth counts from the plane that divides two layers, which an interface's own atoms can lie on either side of. Interface 1 is monolayer WS₂ under amorphous HfO₂. Interface 2 is monolayer WS₂ over amorphous HfO₂. Added atoms follow the last. A change is an atom's binding energy with the defect, less its own in the clean stack. Places in Å count from the defect's centre, with z across the layers. A size check is what a cell of twice the area, relaxed again, would add to a line's initial-state part, going by the potential at that atom in our DFT code's HSE06. The values don't include it.", "mean_lines_of_the_clean_stack": [{"line": "Hf 4f", "layer": "amorphous HfO₂", "inner_atoms": 26, "of_which_a_hole_counts_in_the_mean": 3, "shift_eV": "the zero", "Hf 4f binding energy from the valence edge of monolayer WS₂, less that of gaseous HfF₄ from the vacuum, eV": {"HSE06": -10.35, "r²SCAN": -10.0, "PBEsol": -9.82}, "standard_deviation_of_their_initial_state_shifts_in_PBEsol_eV": 0.25, "slope_of_the_layer's_initial_state_shifts_along_z_in_PBEsol_eV_per_nm": 0.07, "part of the line that is screening by the other layers, in the continuum model, eV": 0.0}, {"line": "O 1s", "layer": "amorphous HfO₂", "inner_atoms": 63, "of_which_a_hole_counts_in_the_mean": 3, "shift_eV": "the zero", "O 1s binding energy from the valence edge of monolayer WS₂, eV": {"HSE06": 528.76, "r²SCAN": 529.04, "PBEsol": 529.35}, "standard_deviation_of_their_initial_state_shifts_in_PBEsol_eV": 0.26, "slope_of_the_layer's_initial_state_shifts_along_z_in_PBEsol_eV_per_nm": 0.07, "part of the line that is screening by the other layers, in the continuum model, eV": 0.0}], "the_same_atoms_in_the_clean_stack": [{"atom": "O187", "place": "6.0 Å into the amorphous HfO₂ from interface 1", "bonds_angstrom": {"Hf80": 2.038, "Hf94": 2.067, "Hf92": 2.162}, "bond_angles_degrees": [106, 107, 130], "iao_charge": -0.76, "O 1s shift, eV": {"HSE06": -0.5, "r²SCAN": -0.49, "PBEsol": -0.47}, "parts_of_PBEsol's_shift_eV": {"initial_state": -0.45, "final_state": -0.02}}, {"atom": "Hf94", "place": "4.8 Å into the amorphous HfO₂ from interface 1", "bonds_angstrom": {"O113": 2.054, "O187": 2.067, "O167": 2.086, "O169": 2.13, "O161": 2.192, "O144": 2.193, "O112": 2.257}, "iao_charge": 1.53, "Hf 4f shift, eV": {"HSE06": -0.08, "r²SCAN": -0.08, "PBEsol": -0.08}, "parts_of_PBEsol's_shift_eV": {"initial_state": -0.1, "final_state": 0.02}}], "with_the_defect": [{"charge": "+1", "net_spin_moment_mu_B": 0, "Fermi levels at which our DFT code's HSE06 has it lowest of the charges that stayed at the defect, in eV over the valence edge of monolayer WS₂ where that layer comes nearest, in a gap of 2.07 eV": [0.0, 2.07], "place": "5.8 Å into the amorphous HfO₂ from interface 1", "new_bonds_angstrom": {"Hf80–O147": 2.46, "O187–H199": 0.96}, "atoms_with_a_hole": [{"atom": "O187", "which": "bonded to the added H", "place": "6.0 Å into the amorphous HfO₂ from interface 1", "bonds_angstrom": {"H199": 0.965, "Hf80": 2.223, "Hf94": 2.227, "Hf92": 2.331}, "iao_charge": -0.74, "O 1s shift, eV": {"HSE06": 1.93, "r²SCAN": 1.92, "PBEsol": 1.75}, "parts_of_PBEsol's_shift_eV": {"initial_state": 1.05, "final_state": 0.7}, "change_eV": {"HSE06": 2.43, "r²SCAN": 2.41, "PBEsol": 2.22}, "parts_of_PBEsol's_change_eV": {"initial_state": 1.5, "final_state": 0.72}, "size_check_eV": 0.01}, {"atom": "Hf94", "which": "2.7 Å from the defect's centre", "place": "4.8 Å into the amorphous HfO₂ from interface 1", "bonds_angstrom": {"O167": 2.029, "O113": 2.035, "O169": 2.106, "O144": 2.177, "O161": 2.184, "O187": 2.227, "O112": 2.258}, "iao_charge": 1.55, "Hf 4f shift, eV": {"HSE06": 0.32, "r²SCAN": 0.31, "PBEsol": 0.27}, "parts_of_PBEsol's_shift_eV": {"initial_state": 0.24, "final_state": 0.03}, "change_eV": {"HSE06": 0.4, "r²SCAN": 0.38, "PBEsol": 0.35}, "parts_of_PBEsol's_change_eV": {"initial_state": 0.34, "final_state": 0.01}, "size_check_eV": 0.02}], "near_atoms_angstrom": {"H199": [0.0, 0.0, 0.0], "O187": [0.06, -0.95, 0.15], "O148": [1.57, 0.28, -1.59], "O188": [-1.6, 0.45, 1.56], "O153": [0.43, 2.28, 0.2], "O164": [0.67, 0.23, 2.59], "Hf80": [-0.55, -1.42, 2.23], "Hf92": [2.1, -1.51, -0.85], "O161": [-0.89, -0.52, -2.52], "Hf94": [-1.44, -2.06, -1.07], "Hf64": [-0.4, 2.01, 2.19], "O171": [2.59, -1.45, 1.04], "O112": [-2.27, -1.97, 1.03], "O172": [-2.72, 1.55, -0.66], "O144": [0.57, -2.78, -1.5], "Hf83": [2.28, 2.14, -0.79], "O145": [3.21, 0.91, 0.52]}, "PBEsol's initial-state changes of the near atoms' lines, with no hole, eV": {"O187 1s": 1.5, "O148 1s": 0.18, "O188 1s": 0.19, "O153 1s": 0.22, "O164 1s": 0.14, "Hf80 4f": 0.27, "Hf92 4f": 0.18, "O161 1s": 0.15, "Hf94 4f": 0.34, "Hf64 4f": 0.16, "O171 1s": 0.13, "O112 1s": 0.1, "O172 1s": 0.11, "O144 1s": 0.22, "Hf83 4f": 0.16, "O145 1s": 0.07}}], "agreement_of_the_functionals_on_the_changes": {"margin": 0.1, "all methods": {"on_each_atom's_sign": {"agree": 2, "disagree": 0}, "on_each_pair's_order": {"agree": 1, "disagree": 0}}, "r²SCAN against HSE06": {"on_each_atom's_sign": {"agree": 2, "disagree": 0}, "on_each_pair's_order": {"agree": 1, "disagree": 0}, "mean_difference": -0.02, "mean_absolute_difference_as_percent_of_the_mean_size": 1.4, "mean_absolute_difference_in_changes_between_atoms_as_percent_of_their_mean_size": 0.0}, "PBEsol against HSE06": {"on_each_atom's_sign": {"agree": 2, "disagree": 0}, "on_each_pair's_order": {"agree": 1, "disagree": 0}, "mean_difference": -0.13, "mean_absolute_difference_as_percent_of_the_mean_size": 9.2, "mean_absolute_difference_in_changes_between_atoms_as_percent_of_their_mean_size": 7.9}}, "median minutes for one hole on 32 CPUs, with each functional starting from the last one's orbitals": {"PBEsol": 4.7, "r²SCAN": 4.5, "HSE06": 26.7}, "run_times": ["single points of the ground state in VASP, in PBEsol, then r²SCAN, then HSE06, 2 runs (198 to 199 atoms): 2,457 to 2,594 s each on 32 vCPUs (AMD EPYC).", "single points with a core hole in VASP, in PBEsol, then r²SCAN, then HSE06, 10 runs (198 to 199 atoms): 1,378 to 3,169 s each on 32 vCPUs (AMD EPYC, Intel Xeon)."]}